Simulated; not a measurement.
{"formula": "ZrPtSi3", "space_group": "P2/m", "property": "Bader charges", "method": {"name": "r²SCAN, with Bader's analysis of the density", "program": "our DFT code", "known_error": "In our tests on over 100 crystals, our DFT code's and VASP's mean charges of an element differed by 0.01 e in the median, and by about 0.3 e at most, in perchlorates, where our DFT code's match a calculation with all the electrons."}, "notes": ["Sites are numbered by element in the order of the structure's list, and are given only where an element's atoms differ by 0.05 e or more.", "A Bader charge is not an oxidation state: in a salt it's usually smaller, and in an alloy it also counts how the atoms share the space.", "Our own script averages the atoms' charges, and gives any maximum of the density on a bond between two like atoms of a non-metal or metalloid to those atoms.", "Electrons between the atoms, as in an electride, count as an atom's unless the density has a maximum there.", "The values leave out spin–orbit coupling."], "structure": {"cell": {"a": 4.116, "b": 3.845, "c": 10.699, "beta": 100.24}, "sites": [["Zr", "2m", 0.1864, 0, 0.3576], ["Pt", "2n", 0.3584, 0.5, 0.7718], ["Si", "2m", 0.4524, 0, 0.1048], ["Si", "2n", 0.0689, 0.5, 0.1117], ["Si", "2n", 0.2751, 0.5, 0.5525]], "relaxed_in": "r²SCAN", "starting_structure": "a calculated one from the Alexandria database"}, "values": {"mean_charges_e": {"Zr": 1.62, "Pt": -2.45, "Si": 0.28}, "charges_of_unlike_sites_e": {"Si1": 0.57, "Si2": 0.61, "Si3": -0.36}, "mean_basin_volumes_Å3": {"Zr": 14.7, "Pt": 25.1, "Si": 14.5}}, "ground_state": {"method": "r²SCAN", "program": "our DFT code", "energy_above_hull_meV_per_atom": 76, "magnetic_order": "none"}, "run_times": {"this_property": ["Our DFT code, r²SCAN single point with Bader charges (10 atoms, 528 k-points): 12 s on 16 vCPUs (AMD EPYC)."]}}